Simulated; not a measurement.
{"formula": "MgRhAu", "space_group": "Cm", "property": "Bader charges", "method": {"name": "r²SCAN, with Bader's analysis of the density", "program": "our DFT code", "known_error": "In our tests on over 100 crystals, our DFT code's and VASP's mean charges of an element differed by 0.01 e in the median, and by about 0.3 e at most, in perchlorates, where our DFT code's match a calculation with all the electrons."}, "notes": ["Sites are numbered by element in the order of the structure's list, and are given only where an element's atoms differ by 0.05 e or more.", "A Bader charge is not an oxidation state: in a salt it's usually smaller, and in an alloy it also counts how the atoms share the space.", "Our own script averages the atoms' charges, and gives any maximum of the density on a bond between two like atoms of a non-metal or metalloid to those atoms.", "Electrons between the atoms, as in an electride, count as an atom's unless the density has a maximum there.", "The values leave out spin–orbit coupling."], "structure": {"cell": {"a": 8.65, "b": 4.053, "c": 5.57, "beta": 104.31}, "sites": [["Mg", "2a", 0, 0, 0], ["Mg", "2a", 0.3176, 0, 0.6465], ["Rh", "2a", 0.328, 0, 0.1388], ["Rh", "2a", 0.6616, 0, 0.8233], ["Au", "2a", 0.6587, 0, 0.3141], ["Au", "2a", 0.9896, 0, 0.5005]], "relaxed_in": "r²SCAN", "starting_structure": "a calculated one from the Open Quantum Materials Database"}, "values": {"mean_charges_e": {"Mg": 1.61, "Rh": -0.83, "Au": -0.78}, "charges_of_unlike_sites_e": {"Au1": -0.64, "Au2": -0.93}, "mean_basin_volumes_Å3": {"Mg": 5.3, "Rh": 20.8, "Au": 21.2}}, "ground_state": {"method": "r²SCAN", "program": "our DFT code", "energy_above_hull_meV_per_atom": 76, "magnetic_order": "none"}, "run_times": {"this_property": ["Our DFT code, r²SCAN single point with Bader charges (6 atoms, 972 k-points): 59 s on 4 vCPUs (AMD EPYC)."]}}